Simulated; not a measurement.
{"formula": "IrPdB", "space_group": "Fdd2", "property": "electric field gradients and quadrupole couplings", "method": {"name": "r²SCAN", "program": "our DFT code", "known_error": "These runs use's own PAW data, which differ from the ground state's."}, "notes": ["The gradients are for atoms at rest. Vzz is the tensor's principal value of largest size. A coupling is the size of eQVzz/h, for the isotope's tabulated quadrupole moment Q (Stone, IAEA, INDC(NDS)-0833, 2021).", "Spin–orbit coupling is left out, which can move the gradients at and beside Ir. In our tests it moved some heavy elements' by next to nothing, and Bi's in Bi₂Se₃ by over half."], "caution": "Some of these results are doubtful; see the notes after them.", "values": {"sites": {"Ir": {"Vzz_1e21_V_per_m2": 11.4, "asymmetry": 0.66, "Vzz_axis": "at 58° to its shortest bond (to B)", "isotope": "191Ir", "quadrupole_coupling_size_MHz": 226, "highest_NQR_line_MHz": 121}, "Pd": {"Vzz_1e21_V_per_m2": 2.05, "asymmetry": 0.62, "isotope": "105Pd", "quadrupole_coupling_size_MHz": 32.7, "highest_NQR_line_MHz": 9.21}, "B": {"Vzz_1e21_V_per_m2": 0.78, "asymmetry": 0.99, "isotope": "11B", "quadrupole_coupling_size_MHz": 0.766, "highest_NQR_line_MHz": 0.441}}}, "structure": {"cell": {"a": 8.793, "b": 10.174, "c": 6.645}, "sites": [["Ir", "16b", 0.0121, 0.1328, 0], ["Pd", "16b", 0.0878, 0.1148, 0.5909], ["B", "16b", 0.0604, 0.236, 0.2679]], "relaxed_in": "r²SCAN", "starting_structure": "a measured one from the Crystallography Open Database"}, "ground_state": {"method": "r²SCAN", "program": "our DFT code", "energy_above_hull_meV_per_atom": 0, "magnetic_order": "none"}, "notes_on_the_results": {"notes": ["By Löwdin's projections in our DFT code, Ir's d orbitals hold 7.83 electrons, and dxy + dx²−y² − (dxz + dyz)/2 − dz² is −0.15, with z along the axis of Vzz. These counts move charge from anions to cations, so they compare only between sites with like neighbours, and to about 0.03 electron. A positive imbalance makes Vzz more positive, but uneven p orbitals, which aren't counted, often outweigh it.", "The gradient at Pd is what is left of large parts that cancel. In our repeats of gradients over 0.3 × 10²¹ V/m² that passed our other checks, our DFT code's and VASP's sizes differed by over a quarter at 3 of 36 sites of Pd.", "The gradient at Ir is less sure than the known error says.", "At Pd and B, a coarser mesh of k-points may change the gradient by up to a quarter, or by 0.04 × 10²¹ V/m² where it is small.", "Where the asymmetry is near 1, Vzz's sign and axis say little."]}, "run_times": {"this_property": ["Our DFT code, r²SCAN single point with electric field gradients (12 atoms, 1,536 k-points): 3.3 min on 4 vCPUs (Intel Xeon).", "Our DFT code, r²SCAN single point with electric field gradients on a coarser k-mesh as a check (12 atoms, 576 k-points): 86 s on 4 vCPUs (Intel Xeon).", "Our DFT code, r²SCAN single point (12 atoms, 576 k-points): 76 s on 4 vCPUs (Intel Xeon).", "Together these used 24 vCPU-minutes."]}}